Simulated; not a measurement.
{"formula": "Rb3Mn2Cl7", "space_group": "I4/mmm", "property": "pair of antisites", "of": {"defect": "Mn and Rb on each other's sites", "charge": 0}, "method": {"name": "r²SCAN+U+rVV10 (U = 1.7 eV on Mn) supercell, relaxed in a fixed cell", "program": "dft", "known_error": "It wasn't checked against measurement; in our tests larger cells changed it by up to 0.52 eV, and may change it by more where the two atoms aren't neighbours or leave their sites."}, "notes": ["Only the neutral defect was calculated, though in a crystal with a gap a charged one may cost less.", "An element's sites are numbered in the order in which the structure lists them.", "The remaining notes are on the crystal's structure and ground state.", "In our tests on five chlorides and bromides, the gap in r²SCAN with a U was up to 1.5 eV too narrow.", "r²SCAN+U+rVV10 can choose the wrong magnetic order, or give one to a crystal that really has none."], "caution": "The crystal's structure or ground state is in some doubt; see the notes after the results.", "structure": {"cell": {"a": 5.03, "c": 26.048}, "sites": [["Rb", "2a", 0, 0, 0], ["Rb", "4e", 0, 0, 0.1815], ["Mn", "4e", 0, 0, 0.4015], ["Cl", "2b", 0, 0, 0.5], ["Cl", "4e", 0, 0, 0.3057], ["Cl", "8g", 0, 0.5, 0.0947]], "relaxed_in": "r²SCAN+U+rVV10 (U = 1.7 eV on Mn)", "starting_structure": "a calculated one from the Materials Project"}, "values": {"energy_to_exchange_two_nearby_atoms_eV": null}, "ground_state": {"method": "r²SCAN+U+rVV10", "program": "dft", "energy_above_hull_meV_per_atom": 0, "magnetic_order": "antiferromagnetic"}, "notes_on_the_results": {"notes": ["Its energy isn't settled. Of the 48 atoms over 5.0 Å away, it moves 2 by more than the 0.5 Å that is allowed. The largest such move is Cl's 0.62 Å, so the supercell may be too small for it, or the crystal unstable. In a supercell of 72 atoms that repeats every 10.1 Å, the calculation gave 2.28 eV for the exchange of Mn–Rb2 (4.16 Å). A lone swap's energy in this crystal may be very different, so nothing here counts as a value. A learned potential (PET-OMat) gave DFT its first guess.", "The remaining notes are on the crystal's structure and ground state.", "Learned potentials relaxed some other structures of this formula and put them higher, and DFT didn't calculate them, so one may still be lower."]}, "run_times": {"this_property": ["The learned potential PET-OMat, relaxations of a supercell with an antisite pair (72 atoms, 2 defect positions): 2.2 min on 16 vCPUs (AMD EPYC).", "r²SCAN+U+rVV10 relaxation in a fixed cell, 5 runs (72 atoms, 4 k-points, spin-polarised): from 34 s (5 steps) to 2.9 min (8 steps) on 16 vCPUs, summing to 8.9 min.", "r²SCAN+U+rVV10 single point, 6 runs (spin-polarised): from 8 s (24 atoms, 36 k-points) to 2.3 min (72 atoms, 12 k-points) on 16 vCPUs, summing to 5.3 min.", "r²SCAN+U+rVV10 single point (24 atoms, 12 k-points, spin-polarised): 15 s on 4 vCPUs (AMD EPYC).", "Together these used 4.4 vCPU-hours.", "Its runs, timed or not, include those on the perfect crystal."]}}